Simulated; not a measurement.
{"formula": "GaAs", "space_group": "P4_2/mnm", "property": "electric field gradients and quadrupole couplings", "method": {"name": "r²SCAN+rVV10", "program": "dft", "known_error": "In our tests on 74 crystals, 83 quadrupole couplings of various elements lay typically 10% from the measured ones, and within 25% four times in five, though small ones can be far off."}, "notes": ["The gradients are for atoms at rest. Vzz is the tensor's principal value of largest size. A coupling is the size of eQVzz/h, for the isotope's tabulated quadrupole moment Q (Stone, IAEA, INDC(NDS)-0833, 2021)."], "caution": "The crystal's structure or ground state is in some doubt; see the notes after the results.", "structure": {"cell": {"a": 6.891, "c": 3.998}, "sites": [["Ga", "4f", 0.1755, 0.1755, 0], ["As", "4g", 0.1832, 0.8168, 0]], "relaxed_in": "r²SCAN+rVV10", "starting_structure": "a calculated one from the Alexandria database"}, "values": {"sites": {"Ga": {"Vzz_1e21_V_per_m2": 2.56, "asymmetry": 0.18, "isotope": "69Ga", "quadrupole_coupling_size_MHz": 10.6, "highest_NQR_line_MHz": 5.32}, "As": {"Vzz_1e21_V_per_m2": -0.25, "asymmetry": 0.0, "Vzz_axis": "at right angles to c", "isotope": "75As", "quadrupole_coupling_size_MHz": 1.9, "highest_NQR_line_MHz": 0.952}}}, "ground_state": {"method": "r²SCAN+rVV10", "program": "dft", "energy_above_hull_meV_per_atom": 94, "magnetic_order": "none"}, "notes_on_the_results": {"notes": ["Among the atoms of As, Vzz lies along 2 different directions.", "By Löwdin's projections, As's p orbital along the axis of Vzz holds 1.20 electrons, and the two across it 1.22 each on average. These counts move charge from anions to cations, so they compare only between sites with like neighbours, and to about 0.03 electron. In our tests an imbalance of under 0.2 electron followed the gradient poorly.", "The remaining notes are on the crystal's structure and ground state.", "The crystal lies 94 meV per atom above another structure of this formula, a measured one (COD 9008845) in space group F-43m.", "At its size, the gap in r²SCAN+rVV10 is typically 20 to 40% too narrow, by our tests, and can be under half the real one."]}, "run_times": {"this_property": ["r²SCAN+rVV10 single point with electric field gradients (8 atoms, 192 k-points): 13 s on 4 vCPUs (AMD EPYC).", "r²SCAN+rVV10 single point (8 atoms, 192 k-points): 16 s on 4 vCPUs (AMD EPYC).", "Together these used 1.9 vCPU-minutes."]}}